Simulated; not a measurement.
{"fragment": "Cp", "formula": "C5H5", "abbreviations": {"Cp": "cyclopentadienyl, C5H5"}, "face": "TiSi(210)", "about": "Part of a network of reactions for the thermal atomic layer deposition of TiSi on itself. The slab was cut from the crystal at rev-vdW-DF2's lattice (a = 6.520, b = 3.632, c = 4.994 Å), and is 8.2 Å thick, with its lowest 56% of atoms held and Si outermost. In rev-vdW-DF2 it had the lowest surface energy of 38 endings of 9 low-index faces that aren't polar, each in its smallest cell, at chemical potentials midway between those of the film's equilibria with its two neighbouring solids. In rev-vdW-DF2's tests of this slab with Cl, CO and an adatom, a finer k-mesh than the energies' moved an energy of adsorption by up to 0.005 eV (0.3%), a wider cell (where the site was the same) by 0.006 eV (0.4%), and more held layers by 0.03 eV (1.6%), where the percentages are of those energies' mean size.", "method": "Plane-wave PAW DFT. rev-vdW-DF2 made the structures and vibrations, from starts that learned potentials proposed, and r²SCAN+rVV10, optB88-vdW and RPBE are single points on those structures. optB88-vdW is close kin to rev-vdW-DF2, so their agreement shows little, and RPBE has no dispersion, so it binds large fragments too weakly. A star marks what is adsorbed. Each fragment is alone in its cell on a clean face, where a film that grows is crowded and rough. Energies are electronic, with no zero-point energy unless they say so. The slab is Ti32Si32, with its lowest 36 atoms held, in a cell of 0.97 nm² by 25 Å, with a dipole correction. Its k-mesh is 2×2 shifted for structures and 3×3 shifted for energies, which are extrapolated from a Gaussian smearing of 0.2 eV. Each energy had a search for lower electronic states. rev-vdW-DF2's also tested for a magnet, and the other methods have spin only where it found one. Free molecules and solids were relaxed in rev-vdW-DF2 too, in cells and meshes of their own, and each method has one cutoff for them and the slab. Atoms count as bonded within 1.22 times the sum of their covalent radii plus 0.1 Å, and hollows of different stacking aren't told apart. Wavenumbers are with the slab held still, so by the reduced mass the stretch of a bond to one of its atoms is too low, by up to about half where that atom is much the lighter.", "search": "The learned potential PET-MAD relaxed 112 starts, which were made by docking it at random sites. It then tried 96 changes to the lowest. Another learned potential relaxed 144 more starts. DFT relaxed 4 of the proposed structures.", "known_errors": ["Against 9 binding energies of H, O and small molecules on Ru, Rh and Ir, derived from measurements, the mean absolute error was 0.33 eV (29% of the mean size) in rev-vdW-DF2, 0.49 (43%) in r²SCAN+rVV10, 0.33 (29%) in optB88-vdW and 0.29 (25%) in RPBE. In rev-vdW-DF2, all of them were too strong. RPBE's error is mostly that of NH₃ and two alkanes, which it binds too weakly or not at all. In rev-vdW-DF2, 7 differences between them of over 0.2 eV (0.61 on average) were 25% off, and 100% had the right sign. So rev-vdW-DF2 missed our pass mark (0.2 eV and 25%, with differences under 50% off and 85% right in sign). Trends between faces are barely tested. No measured case had a halogen, a precursor or a large ligand, or was on Mo or a compound.", "A random 75 early fragments were searched again, about three times as hard and from another seed. In rev-vdW-DF2 that found a state over 0.1 eV lower (3% of a mean formation energy) in 6 of them, by at most 0.8 eV. The larger ones among them had had about 50 to 65 starts on PET-MAD, where later ones have 112."], "first_starts_that_became_something_else_on_PET-MAD": {"cyclo[CCHCHCHCH]* + H*": 3}, "formation_energy_eV": {"reaction": "5 CH4(g) → (Cp)* + 7.5 H2(g)", "rev-vdW-DF2": 4.59, "r²SCAN+rVV10": 5.38, "optB88-vdW": 4.54, "RPBE": 6.1, "range": "1.56 eV, 30% of their mean size (0.84 eV without RPBE)", "signs": "agree"}, "in_rev-vdW-DF2": {"bonded": "C to 1 Ti (×5)", "bonds_to_the_slab_Å": {"C1–Ti(s)": [2.39], "C3–Ti(s)": [2.42], "C5–Ti(s)": [2.42], "C7–Ti(s)": [2.39], "C9–Ti(s)": [2.38]}, "own_bonds_Å": {"C1–C3": 1.42, "C3–C5": 1.42, "C5–C7": 1.42, "C1–C9": 1.42, "C7–C9": 1.43}, "bader_charge_e": -0.45, "bader_charges_e": {"C1": -0.14, "C3": -0.14, "C5": -0.13, "C7": -0.15, "C9": -0.15}, "work_function_eV": {"clean": 4.59, "with_it": 4.22}, "d_band_centre_of_the_bonded_atoms_when_clean_eV": 0.99, "largest_move_of_a_slab_atom_Å": 0.69, "wavenumbers_cm-1": "54 91 107 239 277 284 586 589 790 798 806 821 824 878 886 994 1001 1047 1050 1116 1242 1353 1359 1414 1419 3121 3130 3140 3147 3152", "poses_and_their_eV_above_it_on_the_structures_mesh": [["C to 1 Ti (×5)", 0.0], ["C to 1 Ti (×2); C to 1 Si", 0.84]], "structure_Å": "C1 0.00 0.00 2.42; H2 0.96 -0.51 2.52; C3 -0.20 1.41 2.35; H4 0.57 2.17 2.42; C5 -1.60 1.65 2.25; H6 -2.07 2.62 2.19; C7 -2.26 0.40 2.26; H8 -3.34 0.25 2.24; C9 -1.27 -0.62 2.38; H10 -1.46 -1.69 2.49; Ti(s) -0.95 0.41 0.27"}, "run_times": ["a search for a fragment's poses with the learned potential PET-MAD (74 atoms): 380 s on 16 vCPUs (Intel Xeon).", "relaxations with a learned potential, and not DFT (74 atoms): 13 s on one shared H100.", "rev-vdW-DF2 relaxation of a slab, 5 runs (64 to 74 atoms): 52 to 260 s each on 16 vCPUs (AMD EPYC, Intel Xeon).", "rev-vdW-DF2 single point on a slab, with a search for lower electronic states, 3 runs (64 to 74 atoms): 60 to 227 s each on 16 vCPUs (AMD EPYC, Intel Xeon).", "r²SCAN+rVV10 single point on a slab, with a search for lower electronic states, 2 runs (64 to 74 atoms): 101 to 346 s each on 16 vCPUs (AMD EPYC, Intel Xeon).", "optB88-vdW single point on a slab, with a search for lower electronic states, 2 runs (64 to 74 atoms): 68 to 72 s each on 16 vCPUs (Intel Xeon).", "RPBE single point on a slab, with a search for lower electronic states, 2 runs (64 to 74 atoms): 32 to 84 s each on 16 vCPUs (Intel Xeon).", "rev-vdW-DF2 force constants of an adsorbate by finite differences in the DFT code, 2 runs (74 atoms): 331 to 440 s each on 16 vCPUs (AMD EPYC)."]}